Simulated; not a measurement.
{"material": "amorphous SiO₂/largely crystalline HfO₂ with an oxide layer of 50% Ce and 50% Cs, at 3.6×10¹⁴ cations/cm²", "family": "thinner and thicker dipole layers between amorphous silica and largely crystalline hafnia", "design": {"dopant": "Ce", "codopant": "Cs", "share": 50, "cations": 4}, "added_cations_1e14_per_cm2": {"Ce": 1.81, "Cs": 1.81}, "method": "Learned potentials made this structure. NEP89 quenched the two films, and PET-MAD relaxed them, and then, with every mass set to 25 u, melted the middle of the stack at 5000 K, held it at 3200 K for 4.5 ps, cooled it to 1400 K in 9 ps and then to 100 K, and relaxed it. r²SCAN at 500 eV (PAW, Γ point, dipole correction) then relaxed it for up to 12 steps, towards 0.12 eV/Å. Atoms tagged 0 stayed where the potentials put them, and those tagged 2 moved as one body. The undoped stacks' and crystalline oxides' values were calculated beforehand in the DFT code, with the same PAW files. A threshold shift is the vacuum step of a blank, which is the same stack with a layer of HfO₂, less this stack's. The blank's layer has as many cations as this one. What HSE06 adds to the blank is taken from a blank with eight. No cell was tested for whether bonds still join the silica to the hafnia.", "check_against_measurements": "At this dose the method failed its check. With La, Al and Y, mean shifts from the blank were 0.165 V off, where predicting no shift gives 0.166, though the three came out in the measured order. From the stack with no layer, which wasn't the check's zero, they were 0.05 V off. The measured values were interpolated or scaled from other doses, and the other elements and quantities are unchecked at this one. No measured shift was compared for Ce. No measured shift was compared for Cs.", "limits": "There is no silicon channel, gate metal or fixed charge, and the layer was put at the interface by hand. The potentials have no explicit long-range electrostatics. PET-MAD's energies favour large dipoles more than r²SCAN's do, so it probably exaggerates differences between layers. The slab's free faces can set its gap. The melt's height is fixed by an assumed volume for each oxide, which the added thickness mostly repeats.", "note": "This is one small glass. Its step scatters from glass to glass by 0.6 to 1.2 V, depending on the layer, so only the mean of many is a prediction. A state's shares are as the DFT code divides it among the atoms, and another division would give other shares.", "zero_of_the_shifts": "The blank only adds HfO₂ to HfO₂, which should shift nothing, yet its vacuum step lies 0.21 ± 0.05 V from that of the stack with no layer, for an unknown cause. So the zero of these shifts is unsure by about that much, and those from the blank were mostly more negative than the measured ones.", "threshold_shift_of_all_cells_V": {"mean": -0.886, "standard_error": 0.075, "cells": 119, "mean_from_the_stack_with_no_layer": -0.658}, "r2SCAN": {"vacuum_step_hafnia_less_silica_eV": -0.354, "slab_gap_eV": 1.316, "highest_filled_state_shares": {"O": 0.95, "Si": 0.0, "Hf": 0.05, "Ce": 0.0, "Cs": 0.0}, "lowest_empty_state_shares": {"O": 0.03, "Si": 0.0, "Hf": 0.0, "Ce": 0.96, "Cs": 0.0}, "threshold_shift_V": -0.959, "largest_force_left_eV_per_angstrom": 0.089, "dopants": {"Ce": {"effective_coordination_number": 4.09, "oxygen_bond_angstrom": 2.113, "share_of_its_oxygens_on_Si": 0.5, "share_of_its_oxygens_on_Hf": 0.5}, "Cs": {"effective_coordination_number": 7.72, "oxygen_bond_angstrom": 3.158, "share_of_its_oxygens_on_Si": 0.8, "share_of_its_oxygens_on_Hf": 0.4}}, "Si_O_Si_bridges": 43, "oxygens_on_one_Si": 10, "O_O_bonds": 0}, "structure_from_the_learned_potentials": {"cell_angstrom": [10.5, 10.5, 28.0], "elements": "O Si O Si O O O Si Si Si Si O O O O O O O Si O O O O O O O O Si Si O O O Si Si Si Si O O O O O Si O Si Si O O Si O O O Si Si Si O O Si O O O O O O O O O O Si Si O O Si O O O O Hf O Hf O Hf O O O O O O O Hf O O O O Hf O Hf Hf Hf Hf Hf O O O O O O O O Hf Hf O O O O O O O O Hf Hf O O Hf O Hf O O Hf O Hf O Hf O O Hf O Hf O Hf Hf O Hf O O Ce Cs O Cs O O O O Ce", "tags": "111000110111011110001100110111010010110011110001111000000001000001000001122112111111121221121221221122221211112111222112122222222112112122121122111111111", "positions_angstrom": [[8.112, 4.618, 11.49], [2.834, 2.342, 13.826], [6.204, 2.44, 9.495], [8.991, 2.382, 6.256], [5.299, 9.043, 7.155], [9.316, 6.219, 5.17], [0.306, 7.87, 16.672], [9.469, 1.467, 11.327], [4.609, 7.704, 7.738], [1.267, 3.641, 11.237], [5.202, 2.31, 10.783], [1.855, 10.495, 10.232], [9.418, 9.768, 7.517], [8.579, 1.866, 12.605], [6.854, 5.559, 9.357], [0.446, 4.97, 11.778], [4.164, 5.365, 9.44], [3.86, 3.095, 8.043], [1.38, 1.75, 6.615], [6.755, 5.609, 5.162], [2.182, 3.14, 12.502], [4.992, 7.668, 9.348], [10.026, 8.776, 5.169], [5.055, 3.831, 5.903], [5.338, 3.854, 11.262], [8.529, 1.235, 9.999], [8.08, 2.36, 7.61], [5.477, 6.181, 9.88], [9.446, 5.624, 11.368], [9.141, 6.994, 12.036], [10.437, 7.407, 7.368], [5.806, 1.374, 11.941], [5.292, 5.45, 5.836], [2.692, 6.386, 6.187], [2.748, 0.989, 9.351], [8.342, 5.941, 8.796], [5.76, 6.229, 11.512], [9.589, 5.577, 9.703], [0.071, 2.704, 6.528], [8.96, 0.892, 5.551], [2.055, 4.072, 9.822], [3.256, 9.915, 14.45], [0.157, 2.5, 10.907], [0.717, 9.525, 10.85], [9.948, 10.167, 6.019], [8.339, 5.241, 7.355], [8.464, 3.611, 5.337], [7.43, 1.61, 8.879], [1.366, 8.371, 11.747], [3.451, 8.653, 13.404], [3.657, 1.914, 10.373], [4.161, 2.634, 6.521], [5.199, 0.071, 7.67], [8.218, 5.172, 5.736], [0.951, 0.298, 6.017], [2.693, 2.35, 5.849], [10.4, 7.28, 5.737], [2.547, 5.174, 7.28], [3.906, 0.121, 8.648], [10.381, 8.766, 9.688], [8.208, 7.57, 8.636], [5.4, 6.366, 7.203], [3.919, 6.022, 5.153], [6.625, 0.3, 8.378], [1.715, 1.569, 8.178], [10.155, 0.003, 11.622], [4.995, 1.237, 6.544], [9.597, 8.398, 8.367], [3.162, 4.442, 8.608], [3.12, 7.67, 7.081], [1.366, 6.71, 5.335], [6.55, 4.751, 11.901], [5.623, 4.369, 17.207], [1.799, 9.78, 22.843], [1.8, 6.282, 22.847], [8.304, 2.938, 18.557], [4.354, 4.568, 18.713], [1.797, 2.779, 22.844], [6.367, 9.987, 16.244], [0.31, 6.16, 19.225], [1.44, 2.551, 17.143], [2.312, 8.328, 18.238], [0.259, 2.671, 19.092], [5.466, 6.345, 19.173], [4.401, 2.776, 14.024], [4.204, 4.532, 20.834], [3.414, 5.776, 13.96], [9.454, 4.537, 20.833], [2.95, 8.03, 22.419], [6.878, 2.832, 15.475], [7.692, 0.626, 17.583], [9.457, 8.029, 20.834], [3.25, 5.994, 17.824], [2.946, 1.03, 22.416], [6.725, 1.032, 21.03], [1.286, 6.486, 17.584], [0.364, 9.78, 21.314], [5.615, 6.281, 21.318], [4.207, 7.964, 18.701], [6.711, 2.533, 17.414], [9.45, 1.036, 20.831], [1.479, 4.532, 21.029], [9.49, 9.784, 22.782], [9.488, 2.784, 22.784], [6.357, 6.224, 15.286], [9.492, 6.281, 22.789], [0.014, 1.052, 16.937], [5.356, 8.223, 17.143], [1.101, 9.659, 17.254], [9.589, 4.524, 18.688], [6.729, 4.533, 21.028], [2.078, 2.698, 15.244], [7.145, 0.214, 14.539], [2.413, 0.705, 17.788], [4.2, 1.031, 20.834], [7.051, 6.281, 22.847], [4.241, 9.782, 22.791], [0.052, 9.96, 19.072], [6.85, 1.913, 13.634], [8.196, 1.032, 22.415], [4.931, 9.819, 19.204], [4.241, 6.279, 22.787], [8.2, 8.031, 22.418], [1.484, 8.031, 21.028], [2.946, 4.529, 22.418], [7.048, 2.783, 22.845], [6.731, 8.03, 21.03], [5.611, 2.783, 21.317], [7.05, 9.78, 22.844], [4.088, 1.137, 18.716], [8.305, 5.676, 17.807], [5.612, 9.78, 21.318], [5.449, 2.739, 19.21], [7.757, 8.498, 16.39], [0.361, 2.782, 21.314], [0.574, 4.513, 17.182], [8.198, 4.532, 22.417], [1.475, 1.031, 21.027], [9.384, 1.056, 18.642], [0.363, 6.282, 21.318], [3.046, 3.092, 18.274], [6.932, 6.878, 17.016], [4.206, 8.037, 20.836], [4.238, 2.781, 22.786], [2.761, 6.944, 12.54], [6.997, 9.085, 11.513], [2.822, 0.741, 13.557], [9.653, 8.85, 14.183], [5.259, 1.138, 17.133], [6.593, 4.213, 13.402], [2.012, 9.639, 15.449], [4.668, 10.025, 15.176], [5.131, 4.612, 15.002]]}, "structure_after_r2SCAN": {"cell_angstrom": [10.5, 10.5, 28.0], "elements": "O Si O Si O O O Si Si Si Si O O O O O O O Si O O O O O O O O Si Si O O O Si Si Si Si O O O O O Si O Si Si O O Si O O O Si Si Si O O Si O O O O O O O O O O Si Si O O Si O O O O Hf O Hf O Hf O O O O O O O Hf O O O O Hf O Hf Hf Hf Hf Hf O O O O O O O O Hf Hf O O O O O O O O Hf Hf O O Hf O Hf O O Hf O Hf O Hf O O Hf O Hf O Hf Hf O Hf O O Ce Cs O Cs O O O O Ce", "tags": "111000110111011110001100110111010010110011110001111000000001000001000001122112111111121221121221221122221211112111222112122222222112112122121122111111111", "positions_angstrom": [[8.126, 4.63, 11.459], [2.807, 2.505, 13.81], [6.158, 2.448, 9.47], [8.991, 2.382, 6.256], [5.299, 9.043, 7.155], [9.316, 6.219, 5.17], [0.165, 8.129, 16.641], [9.417, 1.555, 11.35], [4.609, 7.704, 7.738], [1.241, 3.725, 11.225], [5.188, 2.334, 10.785], [1.85, 10.497, 10.239], [9.418, 9.768, 7.517], [8.512, 1.942, 12.616], [6.847, 5.569, 9.346], [0.433, 5.061, 11.764], [4.168, 5.356, 9.441], [3.86, 3.095, 8.043], [1.38, 1.75, 6.615], [6.755, 5.609, 5.162], [2.197, 3.298, 12.473], [4.966, 7.669, 9.349], [10.026, 8.776, 5.169], [5.055, 3.831, 5.903], [5.366, 3.876, 11.262], [8.5, 1.314, 10.01], [8.08, 2.36, 7.61], [5.471, 6.187, 9.877], [9.429, 5.673, 11.351], [9.063, 7.044, 11.982], [10.437, 7.407, 7.368], [5.774, 1.4, 11.947], [5.292, 5.45, 5.836], [2.692, 6.386, 6.187], [2.746, 0.994, 9.356], [8.342, 5.941, 8.796], [5.767, 6.257, 11.501], [9.6, 5.588, 9.688], [0.071, 2.704, 6.528], [8.96, 0.892, 5.551], [2.026, 4.102, 9.797], [3.144, 10.112, 14.444], [0.121, 2.58, 10.952], [0.66, 9.592, 10.857], [9.948, 10.167, 6.019], [8.339, 5.241, 7.355], [8.464, 3.611, 5.337], [7.404, 1.63, 8.877], [1.235, 8.453, 11.827], [3.371, 8.816, 13.425], [3.641, 1.942, 10.367], [4.161, 2.634, 6.521], [5.199, 0.071, 7.67], [8.218, 5.172, 5.736], [0.951, 0.298, 6.017], [2.693, 2.35, 5.849], [10.4, 7.28, 5.737], [2.547, 5.174, 7.28], [3.906, 0.121, 8.648], [10.381, 8.785, 9.686], [8.208, 7.57, 8.636], [5.4, 6.366, 7.203], [3.919, 6.022, 5.153], [6.625, 0.3, 8.378], [1.715, 1.569, 8.178], [10.101, 0.08, 11.605], [4.995, 1.237, 6.544], [9.597, 8.398, 8.367], [3.162, 4.442, 8.608], [3.12, 7.67, 7.081], [1.366, 6.71, 5.335], [6.571, 4.794, 11.885], [5.487, 4.619, 17.16], [1.646, 10.058, 22.809], [1.647, 6.56, 22.813], [8.175, 3.192, 18.538], [4.22, 4.832, 18.683], [1.644, 3.057, 22.809], [6.226, 10.194, 16.296], [0.159, 6.426, 19.187], [1.312, 2.812, 17.102], [2.152, 8.594, 18.22], [0.135, 2.942, 19.047], [5.355, 6.62, 19.107], [4.394, 2.885, 13.973], [4.051, 4.81, 20.799], [3.297, 5.902, 13.979], [9.3, 4.816, 20.798], [2.796, 8.309, 22.384], [6.767, 2.999, 15.474], [7.553, 0.874, 17.581], [9.304, 8.308, 20.8], [3.104, 6.263, 17.84], [2.793, 1.308, 22.382], [6.572, 1.311, 20.996], [1.145, 6.754, 17.562], [0.21, 10.058, 21.28], [5.461, 6.56, 21.284], [4.044, 8.23, 18.677], [6.58, 2.768, 17.423], [9.297, 1.314, 20.797], [1.326, 4.81, 20.995], [9.337, 10.062, 22.748], [9.335, 3.062, 22.749], [6.231, 6.45, 15.263], [9.339, 6.56, 22.755], [-0.124, 1.325, 16.897], [5.153, 8.467, 17.087], [0.954, 9.92, 17.231], [9.464, 4.783, 18.651], [6.576, 4.811, 20.993], [2.052, 2.914, 15.209], [7.064, 0.353, 14.579], [2.271, 0.971, 17.749], [4.047, 1.309, 20.799], [6.898, 6.559, 22.812], [4.088, 10.061, 22.757], [-0.085, 10.229, 19.039], [6.767, 2.022, 13.662], [8.042, 1.31, 22.381], [4.794, 10.083, 19.156], [4.088, 6.557, 22.752], [8.047, 8.309, 22.383], [1.331, 8.309, 20.993], [2.793, 4.807, 22.383], [6.894, 3.062, 22.81], [6.578, 8.308, 20.995], [5.457, 3.061, 21.283], [6.897, 10.058, 22.81], [3.938, 1.403, 18.686], [8.147, 5.898, 17.78], [5.459, 10.059, 21.284], [5.308, 3.009, 19.176], [7.594, 8.691, 16.49], [0.208, 3.06, 21.28], [0.45, 4.778, 17.14], [8.045, 4.81, 22.383], [1.322, 1.309, 20.992], [9.26, 1.325, 18.617], [0.21, 6.561, 21.283], [2.922, 3.363, 18.216], [6.722, 7.073, 17.054], [4.053, 8.315, 20.802], [4.085, 3.059, 22.752], [2.709, 7.107, 12.571], [6.964, 9.144, 11.501], [2.716, 0.911, 13.517], [9.471, 8.922, 14.194], [5.123, 1.385, 17.121], [6.609, 4.346, 13.408], [1.894, 9.847, 15.424], [4.555, 10.28, 15.151], [5.094, 4.773, 14.954]]}, "run_times": ["melt and quench of 2 cells with the learned potential PET-MAD, 64 runs (153 atoms): 3,071 to 5,132 s each on 4 vCPUs (AMD EPYC, Intel Xeon).", "r²SCAN relaxation, 125 runs (153 atoms): 310 to 4,930 s each on 16 vCPUs (AMD EPYC, Intel Xeon).", "HSE06 single point, 4 runs (153 atoms): 398 to 984 s each on 16 vCPUs (AMD EPYC, Intel Xeon).", "r²SCAN relaxation, with no result as it passed its time limit: 21,604 s on 16 vCPUs (AMD EPYC)."]}